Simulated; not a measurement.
{"formula": "Tl3Bi2ScTe6", "space_group": "C2/m", "property": "relaxed structure and formation energy", "method": {"name": "r²SCAN+rVV10", "program": "dft"}, "notes": ["A learned potential took the relaxation's first steps, and DFT finished it. No distortion of lower symmetry was looked for, except any that an order of spins or orbitals brings, so the crystal may be unstable against one.", "The values with spin–orbit coupling rest on a further run, with no atom moved. All the others leave it out. In our tests on four compounds of Pb, formation energies lay 0.12 eV per atom below measured enthalpies on average without the coupling, and 0.03 below with it.", "The hull is built from a list of measured and predicted phases of these elements, in the same method. Most of those were relaxed by a learned potential and then loosely by DFT, which in a few left the potential's cell as it was.", "In our tests the cohesive energies of 22 transition metals missed by 0.4 eV per atom on average, and a compound carries its elements' errors in proportion.", "Without spin–orbit coupling, which lowers free atoms of Tl, Pb, Bi and Po, the cohesive energy is too high.", "A label such as Tl1 counts that element's sites, in the structure's order.", "Our list of phases has no other structure of this formula, so none was compared.", "Its two gaps alone don't show whether spin–orbit coupling has inverted the bands.", "Without spin–orbit coupling, the gap in r²SCAN+rVV10 of a compound of Pb, Bi or Po can be far wider than the real one, as it is in PbTe and Bi₂Te₃.", "With spin–orbit coupling a gap in r²SCAN+rVV10 is usually too narrow, unless the bands are inverted, so it needn't be nearer the real one than the gap without."], "structure": {"cell": {"a": 7.68, "b": 13.301, "c": 8.305, "beta": 107.93}, "sites": [["Tl", "2a", 0, 0, 0], ["Tl", "4g", 0, 0.3283, 0], ["Bi", "4h", 0, 0.1656, 0.5], ["Sc", "2d", 0, 0.5, 0.5], ["Te", "4i", 0.2563, 0, 0.7178], ["Te", "8j", 0.2298, 0.3415, 0.7154]], "relaxed_in": "r²SCAN+rVV10", "before_relaxation": {"source": "a calculated one from the Alexandria database", "space_group": "C2/m", "cell": {"a": 7.767, "b": 13.457, "c": 8.427, "beta": 107.9}, "sites": [["Tl", "2a", 0, 0, 0], ["Tl", "4g", 0, 0.3284, 0], ["Bi", "4h", 0, 0.1657, 0.5], ["Sc", "2d", 0, 0.5, 0.5], ["Te", "4i", 0.256, 0, 0.7143], ["Te", "8j", 0.2286, 0.342, 0.7127]]}}, "values": {"formation_energy_eV_per_atom": -0.586, "energy_above_hull_meV_per_atom": 4, "cohesive_energy_eV_per_atom": 3.2, "band_gap_eV": 0.84, "gap_is_direct": false, "least_direct_gap_eV": 1.11, "density_g_per_cm3": 7.58, "volume_Å3_per_atom": 33.63, "magnetic_order": "none", "formation_energy_with_spin_orbit_eV_per_atom": -0.514, "band_gap_with_spin_orbit_eV": 0.12, "least_direct_gap_with_spin_orbit_eV": 0.5, "dimensions_of_bonding": 3, "is_polar": false, "nearest_neighbours_Å": {"Sc–Te": 2.97, "Bi–Te": 3.13, "Tl–Te": 3.36}, "neighbours": {"Tl1": "6 Te (4 at 3.36 and 2 at 3.49 Å) [TlTe₆ octahedron, angles 78 to 102°]", "Tl2": "6 Te (2 at 3.36, 2 at 3.39 and 2 at 3.46 Å) [TlTe₆ octahedron, angles 77 to 100°]", "Bi": "6 Te (4 at 3.13 and 2 at 3.14 Å) [BiTe₆ octahedron, angles 84 to 93°]", "Sc": "6 Te (4 at 2.97 and 2 at 2.98 Å) [ScTe₆ octahedron]", "Te1": "1 Sc at 2.98 Å, 2 Bi at 3.13 Å and 3 Tl (2 at 3.39 and 1 at 3.49 Å)", "Te2": "1 Sc at 2.97 Å, 2 Bi at 3.13 and 3.14 Å and 3 Tl (2 at 3.36 and 1 at 3.46 Å)"}, "lowest_mixture_of_other_formulas": [{"formula": "TlBiTe2", "space_group": "R-3m", "share_of_atoms": 0.667, "formation_energy_eV_per_atom": -0.345, "structure_is_from": "the Materials Project"}, {"formula": "TlScTe2", "space_group": "R-3m", "share_of_atoms": 0.333, "formation_energy_eV_per_atom": -1.079, "structure_is_from": "the Materials Project"}], "energy_above_that_mixture_meV_per_atom": 4}, "notes_on_the_results": {"notes": ["Through its 6 Te, each Tl shares edges with 6 Tl, 4 Bi and 2 Sc, and corners with 4 Bi and 2 Sc. Through its 6 Te, Bi shares edges with 6 Tl, 3 Bi and 3 Sc, and corners with 6 Tl. Through its 6 Te, Sc shares edges with 6 Tl and 6 Bi, and corners with 6 Tl.", "The formation energy is relative to hcp Tl, rhombohedral Bi, hcp Sc (ferromagnetic in r²SCAN+rVV10, unlike the real metal; the moments lower that metal by about 40 meV per Sc atom) and trigonal Te.", "No moments survive from a start with parallel spins.", "The band gap is indirect, from the zone-boundary point k = (0, 0, 0.5) to the zone-boundary point k = (0, 1, 0). The least direct gap lies at a point near k = (0, 0.32, 0.5). Here k is in the reciprocal axes of the conventional cell."], "on_the_method": {"known_error": "On compounds with a large volume per atom in our tests, it missed measured formation enthalpies by 0.06 eV per atom and volumes by 1.7% on average. Its competing phases and elements may have used any of our builds. Put on one zero, their energies agreed within 0.13 meV per atom in nine of ten, but about one magnetic run in fifty ended in another state."}}, "run_times": {"relaxation_and_ground_state": ["The learned potential PET-MAD, first guess at the structure, which DFT may not use (12 atoms): 12 s on 4 vCPUs (AMD EPYC).", "r²SCAN+rVV10 single point, 2 runs (12 atoms): 22 s (32 k-points) and 33 s (3×3×3 k-mesh, spin-polarised) on 4 vCPUs (Intel Xeon).", "r²SCAN+rVV10 relaxation, 2 runs (12 atoms): 15 s (3×3×3 k-mesh, 6 steps) and 15 s (100 k-points, 3 steps) on 16 vCPUs (Intel Xeon).", "r²SCAN+rVV10 single point with band energies, 3 runs (12 atoms, 63 k-points): from 9 s (bands at 10 k-points) to 30 s (bands at 118 k-points) on 16 vCPUs (Intel Xeon), summing to 58 s.", "r²SCAN+rVV10+SOC single point with band energies, 2 runs (12 atoms, 32 k-points): 19 s (bands at 11 k-points) and 28 s (with a search for the band edges over many further k-points) on 16 vCPUs.", "Together these used 40 vCPU-minutes."]}}